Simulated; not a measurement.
{"formula": "MgTiO3", "space_group": "R-3", "property": "how the gap and the moments change with volume and pressure", "method": {"name": "a calculation under pressure, starting from the crystal as relaxed in LDA", "program": "our DFT code", "run_in": "LDA", "as_run": ["Our DFT code calculated the response to pressure, in LDA."], "in_general": "The crystal is held at 2% less and more volume, or 1% if its gap is narrow, with its shape and atoms relaxed, in the ground state's own method and magnetic order. The gap is that method's own, and not a hybrid's. No slope counts where the two sides differ widely, as when another band edge or spin state takes over. Our DFT code or VASP gives each cell's forces, stress, moments and levels. Our DFT code relaxes the atoms, and our own scripts do so for VASP, whose stress they correct for its cutoff. They also choose the cells and take differences."}, "notes": ["Our DFT code calculated the response to pressure, in LDA."], "values": {"gap's_slope_with_the_logarithm_of_the_volume_in_eV": -1.66, "gap's_slope_with_pressure_in_meV_per_GPa": 9.0, "least_direct_gap's_slope_with_the_logarithm_of_the_volume_in_eV": -1.79, "growth_of_the_moments_for_1%_more_volume_in_%": null, "bulk_modulus_under_hydrostatic_pressure_in_GPa": 185}, "structure": {"cell": {"a": 5, "c": 13.686}, "sites": [["Mg", "6c", 0, 0, 0.1451], ["Ti", "6c", 0, 0, 0.3556], ["O", "18f", 0.0187, 0.3723, 0.9198]], "relaxed_in": "LDA", "starting_structure": "a measured one from the Crystallography Open Database"}, "notes_on_the_results": {"notes": ["Under pressure: with 2% less and more volume (steps of 0.02 in ln V), and the shape and atoms relaxed, the pressure changes by +3.87 and −3.55 GPa, which is a bulk modulus of 185 GPa. Each 1% of volume changes a by 0.27% and c by 0.45%.", "The LDA gap changes by +34 meV when squeezed and by −33 meV when stretched, so dE/d ln V is −1.66 eV and dE/dP is 9.0 meV per GPa.", "The least direct gap changes by +36 meV when squeezed and by −35 meV when stretched, so its dE/d ln V is −1.79 eV and its dE/dP is 9.7 meV per GPa."]}, "run_times": {"this_calculation": ["Our DFT code, LDA relaxation in a fixed cell, 5 runs (10 atoms, 432 k-points): from 6 s (1 step) to 43 s (6 steps) on 16 vCPUs (Intel Xeon), summing to 1.9 min.", "Our DFT code, LDA single point with band energies, 3 runs (10 atoms, 98 k-points, bands at 45 k-points): 3 s each on 4 vCPUs (Intel Xeon), summing to 9 s.", "Together these used 31 vCPU-minutes."]}}